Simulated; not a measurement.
{"formula": "NaSc3(H2PO3)6(HPO3)2", "space_group": "P-1", "property": "orbital make-up of the electronic states", "method": {"name": "r²SCAN, with Löwdin's projections of the states", "program": "our DFT code", "known_error": "In our tests on 61 crystals, our DFT code and VASP agreed within 0.05 eV on a centre and 1 point on a share nine times in ten, but another choice of orbitals often changes a share by 10 to 60% of itself, and typically moves a centre by 0.1 eV, or by 0.3 for an early metal's d and 0.7 for a metal's p."}, "notes": ["Our DFT code projects the states on free atoms' orbitals, made orthogonal by Löwdin's method, and our own script averages over energy, so counts and shares are approximate.", "A shell's centre is the mean energy of the middle 80% of its filled states, over all its element's atoms, and its marks are the means around their 10% and 90% points. Its count includes its share of the bonds, so a formally empty shell has one too.", "What a shell has below the lowest energy that is counted, as in the 2s bands of N, O and F, is left out, so its count can be short.", "Energies are from the valence-band top, and states are counted down to −12 eV. A shell may have gaps between its marks, so its centre is a mean and needn't be a level. Weight in a distant band can pull a mark far out, and the centre too.", "The shares of the highest filled and the lowest empty state are means over any states that are degenerate with them. Those within 0.3 eV can differ, since a flatter band nearby can outweigh that state.", "The rest of the states lies in shells that aren't named, such as most elements' outer s, or in no orbital, as between the atoms. Most metals' empty p shells aren't projected on, so their neighbours' counts and shares take in part of that weight.", "The d shell of Sc is wide enough to take in part of the neighbours' states, so its weight in the filled states can be too high.", "The remaining notes are on the crystal's structure and ground state.", "The gap in r²SCAN is typically 20 to 30% too narrow, by our tests."], "values": {"filled_shells": {"Sc 3d": {"electrons_per_atom": 1.1, "centre_eV": -3.16, "lower_mark_eV": -6.1, "upper_mark_eV": -1.0}, "H 1s": {"electrons_per_atom": 0.8, "centre_eV": -4.36, "lower_mark_eV": -8.7, "upper_mark_eV": -0.6}, "P 3p": {"electrons_per_atom": 1.5, "centre_eV": -5.12, "lower_mark_eV": -7.2, "upper_mark_eV": -2.8}, "O 2p": {"electrons_per_atom": 5.0, "centre_eV": -2.57, "lower_mark_eV": -6.4, "upper_mark_eV": -0.6}}, "shares_within_0.3_eV_of_the_valence_band_top_percent": {"O 2p": 95, "H 1s": 2, "Sc 3d": 1, "the rest": 2}, "shares_within_0.3_eV_of_the_conduction_band_bottom_percent": {"Sc 3d": 86, "O 2p": 5, "P 3p": 4, "H 1s": 1, "the rest": 4}, "shares_of_the_highest_filled_state_percent": {"O 2p": 95, "H 1s": 2, "Sc 3d": 1, "the rest": 2}, "shares_of_the_lowest_empty_state_percent": {"Sc 3d": 87, "P 3p": 4, "O 2p": 4, "H 1s": 1, "the rest": 3}}, "structure": {"cell": {"a": 7.393, "b": 9.638, "c": 9.579, "alpha": 115.37, "beta": 100.85, "gamma": 101.48}, "sites": [["Na", "1a", 0, 0, 0], ["Sc", "1g", 0, 0.5, 0.5], ["Sc", "2i", 0.4956, 0.7638, 0.2209], ["H", "2i", 0.0318, 0.4435, 0.8795], ["H", "2i", 0.0533, 0.9244, 0.3976], ["H", "2i", 0.1433, 0.2018, 0.3391], ["H", "2i", 0.2387, 0.2881, -0.011], ["H", "2i", 0.2689, 0.7881, 0.9396], ["H", "2i", 0.4773, 0.4068, 0.3123], ["H", "2i", 0.5033, 0.8596, 0.8011], ["P", "2i", 0.2045, 0.4747, 0.8424], ["P", "2i", 0.215, 1.0047, 0.3749], ["P", "2i", 0.2989, 0.4205, 0.2503], ["P", "2i", 0.3192, 0.8775, 0.772], ["O", "2i", 0.1319, 0.0872, 0.2759], ["O", "2i", 0.1541, 0.4582, 0.6741], ["O", "2i", 0.1736, 0.4027, 0.3532], ["O", "2i", 0.1893, 0.7362, 0.6114], ["O", "2i", 0.2017, 0.2674, 0.0747], ["O", "2i", 0.2477, 0.8777, 0.918], ["O", "2i", 0.2875, 0.8795, 0.2636], ["O", "2i", 0.2979, 0.3501, 0.8541], ["O", "2i", 0.3307, 0.6488, 0.9702], ["O", "2i", 0.3328, 0.5715, 0.2355], ["O", "2i", 0.3369, 0.0425, 0.7882], ["O", "2i", 0.3563, 0.1347, 0.5355]], "relaxed_in": "r²SCAN", "starting_structure": "a calculated one from the Materials Project"}, "ground_state": {"method": "r²SCAN", "program": "our DFT code", "energy_above_hull_meV_per_atom": 0, "magnetic_order": "none"}, "run_times": {"this_property": ["Our DFT code, r²SCAN single point with density of states (50 atoms, 36 k-points, 392-point k-mesh for the density of states): 2.6 min on 16 vCPUs (AMD EPYC)."]}}